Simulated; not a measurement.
{"defect": "a vacancy of O", "place": "1.9 Å from the electrode's outer plane at interface 1", "stack": "monoclinic HfO₂(010) between Mo(110) electrodes with 5.6 more O per nm²", "series": ["A vacancy of O (3-fold in the interior), in a stack of monoclinic HfO₂(010) between Mo(110) electrodes with 5.6 more O per nm², by its depth", "A vacancy of O at the interface, for monoclinic HfO₂ between electrodes, by the electrode", "A vacancy of O (4-fold in the interior), in a stack of monoclinic HfO₂(010) between Mo(110) electrodes with 5.6 more O per nm², by its depth"], "model": "The clean cell has 255 atoms and an area of 107 Å², with sides of 10.6 and 10.2 Å. It repeats the electrode and the oxide with no vacuum, so it's a shorted capacitor with two interfaces, whose outer planes of metal are 21.5 Å apart. The electrode is 5 atomic planes of bcc Mo(110). It's strained by +2.5% and −1.0% in the plane, to fit the oxide, which has r²SCAN's lattice. The oxide has 6 O atoms beyond its formula for each interface. From interface 1 to 2, its planes of 8 cations have 14, 16, 16, 16, 16, 16, 16 and 14 O atoms before, between and after them. The learned potential PET-MAD annealed its faces from 2200 K, with springs that kept the electrode whole and the layers from mixing. r²SCAN took the lowest of 3 such stacks, tried 14 local disturbances on it (none of the last round lowered it by over 0.06 eV), and relaxed its atoms and period. It is one model, and a real interface has many structures.", "method": "Plane-wave PAW DFT, with waves that fade out about a cutoff of 510 eV and end at 561, a shifted 2×2×1 k-mesh and 0.2 eV of Gaussian smearing, extrapolated to none. The meta-GGA r²SCAN relaxed all the atoms. The screened hybrid HSE06, the meta-GGA LAK and the GGA PBEsol are single points on its structures. Each functional's last run had a search for lower electronic states, and a free spin unless a note says otherwise. A hybrid gives the oxide the widest gap of these, and is the least suited to the metal. The learned potential PET-MAD relaxed 9 starts at this site. r²SCAN relaxed 3 of the resulting forms. Before r²SCAN's lowest form was chosen, another learned potential relaxed 64 distortions of the best so far, and r²SCAN relaxed 1 of the new forms that it gave. The lattice is the clean stack's. Every formation energy includes r²SCAN's step to a 4×4×1 mesh, which is −0.02 eV. The oxide's band edges are its bulk's in the same functional, lined up by the potential at its inner atoms. The cell is neutral, so any charge on the defect comes from the electrodes, whose Fermi level sets it. Every value is for this cell's 9.4 × 10¹³ defects per cm², with no correction to a lone defect. Inside the oxide that density favours smaller charges, lowers a positive defect's levels and raises a negative one's. No value has vibrations or temperature.", "known_errors": "Against 10 measured barriers for electrons, in stacks with stoichiometric interfaces, HSE06 was 1.34 eV off on average (42% of their size), mostly too low. That failed our check, as it did no better between like cases than predicting no change. Against 8 measured barriers for electrons, in stacks with oxidised interfaces, HSE06 was 0.80 eV off on average (25% of their size), mostly too low. That failed our check, as it did no better between like cases than predicting no change. A defect's shift of the barrier had the measured sign in 9 of 9 cases in HSE06, as a median over sites, though 7 of those medians were under 0.1 eV. No formation energy or size of a shift was checked. Where this model's barriers differ from a real gate's, a defect inside the oxide can take another charge there, and its energy differs by about its charge times that. In r²SCAN, doubling the cell's area (at one k-point) lowered the formation energies of charged defects inside the oxide by 0.07 to 0.21 eV in HfO₂ (four cases, averaging 3.5% of their mean size) and by 0.4 to 0.5 eV in SiO₂ (three, 23%). It moved two in amorphous Al₂O₃ by −0.1 and +0.7 eV, the second of which had rebuilt the small cell's glass, and two at an interface by up to 0.06 eV. A harder search, from other random starts, agreed within 0.02 eV in 22 of 23 sampled cases, and lowered one O vacancy in a glass by 1.4 eV (23%). Both used only PET-MAD. Further starts from another learned potential lowered 5 of 50 cases by over 0.1 eV, by a median of 0.4 eV (19%) and up to 4.8, and the method says whether this case had those. No search annealed, so a lower form can still be missed, above all in a glass.", "conventions": "A formation energy exchanges atoms with O₂ molecules. Edges and peaks count from the Fermi level, and the near atoms' places from the defect, with z rising through the oxide from interface 1 to 2. The barrier runs from the Fermi level to the oxide's conduction edge. The bands' shift fades towards a far electrode because the two are shorted. The barrier's shift follows that of the bands back to the nearer interface, and a positive one raises the electrode's effective work function. A peak is one in the density of Kohn–Sham states on the oxide's atoms near the defect, between −5 and +2.8 eV, and isn't a charge transition level. An orbital of both spins that lay wholly on those atoms would count as two states. The energy of moving this site's O atom elsewhere is the vacancy's formation energy plus that of the O in its new place, in a separate cell with r²SCAN's structure, so the two don't interact. A negative scavenging energy means that the electrode's interior would take it. An O that is added at the interface often takes another's site and pushes that one along it or into the oxide, so its energy depends on this model's structure.", "the_site_in_the_clean_stack_in_r²SCAN": [{"atom": "O79", "bonds_angstrom": ["Mo 2.02", "Hf 2.04", "Hf 2.05"], "bader_charge": -1.29}], "formation_energy_eV": {"HSE06": 4.67, "LAK": 4.81, "r²SCAN": 4.98, "PBEsol": 4.82}, "scavenging_energies_eV": {"between the electrode's inner atoms": {"HSE06": 4.16, "LAK": 4.15, "r²SCAN": 4.13, "PBEsol": 3.85}}, "moving_its_O_to_the_nearer_interface_eV": {"HSE06": 0.98, "LAK": 1.0, "r²SCAN": 1.08, "PBEsol": 1.04}, "electron_barrier_of_the_clean_interface_eV": {"HSE06": 1.72, "LAK": 1.47, "r²SCAN": 1.32, "PBEsol": 1.06}, "shift_of_that_barrier_eV": {"HSE06": -0.07, "LAK": -0.06, "r²SCAN": -0.06, "PBEsol": -0.06}, "agreement_of_the_functionals": {"formation_energy": "the same sign in all, with a spread of 0.31 eV, or 6% of its mean size", "shift_of_the_barrier": "the same sign in all, with a spread of 0.01 eV, or 16% of its mean size"}, "relaxed_structure": {"r²SCAN": {"bonds_angstrom": {"Mo64": {"Mo61": 2.58, "Mo65": 2.6, "Mo48": 2.67, "Mo71": 2.67, "Mo52": 2.68, "Mo68": 2.86, "Mo49": 3.08, "Mo67": 3.08, "Mo58": 3.11, "Hf84": 3.18, "Mo69": 3.21, "Hf91": 3.65}, "Hf91": {"O247": 2.02, "O83": 2.1, "O107": 2.1, "O95": 2.13, "O97": 2.18, "O101": 2.19, "Mo64": 3.65}, "Hf84": {"O92": 2.07, "O80": 2.09, "O78": 2.1, "O97": 2.12, "O100": 2.29, "Mo64": 3.18, "Mo71": 3.37}}, "distances_across_the_vacancy_angstrom": {"Mo64–Hf84": {"now": 3.18, "clean": 3.24}, "Hf91–Hf84": {"now": 3.58, "clean": 3.47}, "Mo64–Hf91": {"now": 3.65, "clean": 3.74}}, "largest_move_of_a_host_atom_angstrom": {"within 5 Å": 0.29, "beyond": 0.09}, "near_atoms_angstrom": {"Mo64": [0.03, -0.39, -1.95], "Hf91": [1.36, 0.88, 1.2], "Hf84": [-1.35, -1.4, 0.73], "O97": [-0.1, -0.44, 2.14], "O78": [-2.5, 0.14, -0.12], "Mo65": [0.27, 2.2, -1.77], "O247": [2.86, 0.21, 0.04], "O83": [1.54, 2.53, -0.08], "O82": [-1.45, 2.7, -0.62], "O248": [2.05, -2.39, 0.27], "Mo61": [2.56, 0.16, -1.93], "O107": [0.33, 2.02, 2.63], "Mo69": [-2.55, 1.52, -1.86], "Mo68": [-2.75, -1.06, -1.91], "O101": [2.55, -0.48, 2.45], "O94": [-2.38, 1.92, 1.93], "Mo71": [-0.27, -3.04, -2.0], "O100": [-2.73, -0.59, 2.37], "Mo67": [2.38, -2.37, -1.83], "O92": [-1.24, -3.2, 1.75], "O80": [-2.95, -2.52, -0.04], "O95": [2.95, 2.03, 2.03], "Mo52": [-1.29, 0.65, -4.04], "Mo48": [1.18, -1.39, -4.14], "Mo49": [1.4, 1.31, -4.12], "Mo58": [-1.52, -2.04, -4.08]}}}, "other_minima_without_the_electronic_search": {"r²SCAN": [{"eV_higher": 0.44}]}, "electrons": {"HSE06": {"oxide_edges_nearest_the_defect_in_the_clean_stack_eV": {"valence": -3.96, "conduction": 1.72}, "those_edges_as_the_layer_of_defects_shifts_them_eV": {"valence": -4.0, "conduction": 1.68}, "peaks_that_it_adds_in_that_gap": "none found", "bader_electrons_gained_by_the_electrode": 0.83, "bader_charges": {"Mo64": -0.27, "Hf91": 2.6, "Hf84": 2.39}, "their_changes_from_the_clean_stack": {"Mo64": -0.58, "Hf91": -0.16, "Hf84": -0.24}, "spin_on_the_near_atoms_muB": 0.0, "shift_of_the_oxide's_bands_eV_by_distance_from_that_interface": {"5 Å": -0.04, "8 Å": -0.05, "11 Å": -0.03, "14 Å": -0.01, "17 Å": 0.0}}, "LAK": {"oxide_edges_nearest_the_defect_in_the_clean_stack_eV": {"valence": -3.34, "conduction": 1.47}, "those_edges_as_the_layer_of_defects_shifts_them_eV": {"valence": -3.37, "conduction": 1.44}, "peaks_that_it_adds_in_that_gap": [{"eV": -1.12, "state": "filled", "states_on_the_near_atoms": 0.4, "mostly_on": ["Hf84", "Hf91"]}], "bader_electrons_gained_by_the_electrode": 0.84, "bader_charges": {"Mo64": -0.27, "Hf91": 2.6, "Hf84": 2.37}, "their_changes_from_the_clean_stack": {"Mo64": -0.58, "Hf91": -0.17, "Hf84": -0.26}, "spin_on_the_near_atoms_muB": 0.0, "shift_of_the_oxide's_bands_eV_by_distance_from_that_interface": {"5 Å": -0.03, "8 Å": -0.04, "11 Å": -0.02, "14 Å": -0.01, "17 Å": 0.0}}, "r²SCAN": {"oxide_edges_nearest_the_defect_in_the_clean_stack_eV": {"valence": -3.26, "conduction": 1.32}, "those_edges_as_the_layer_of_defects_shifts_them_eV": {"valence": -3.3, "conduction": 1.28}, "peaks_that_it_adds_in_that_gap": [{"eV": -1.07, "state": "filled", "states_on_the_near_atoms": 0.4, "mostly_on": ["Hf84", "Hf91"]}], "bader_electrons_gained_by_the_electrode": 0.81, "bader_charges": {"Mo64": -0.25, "Hf91": 2.54, "Hf84": 2.33}, "their_changes_from_the_clean_stack": {"Mo64": -0.56, "Hf91": -0.17, "Hf84": -0.25}, "spin_on_the_near_atoms_muB": 0.0, "shift_of_the_oxide's_bands_eV_by_distance_from_that_interface": {"5 Å": -0.04, "8 Å": -0.04, "11 Å": -0.02, "14 Å": -0.01, "17 Å": 0.0}}, "PBEsol": {"oxide_edges_nearest_the_defect_in_the_clean_stack_eV": {"valence": -2.92, "conduction": 1.06}, "those_edges_as_the_layer_of_defects_shifts_them_eV": {"valence": -2.95, "conduction": 1.02}, "peaks_that_it_adds_in_that_gap": [{"eV": -1.01, "state": "filled", "states_on_the_near_atoms": 0.4, "mostly_on": ["Hf84", "Hf91"]}], "bader_electrons_gained_by_the_electrode": 0.75, "bader_charges": {"Mo64": -0.22, "Hf91": 2.43, "Hf84": 2.22}, "their_changes_from_the_clean_stack": {"Mo64": -0.52, "Hf91": -0.17, "Hf84": -0.24}, "spin_on_the_near_atoms_muB": 0.0, "shift_of_the_oxide's_bands_eV_by_distance_from_that_interface": {"5 Å": -0.04, "8 Å": -0.04, "11 Å": -0.02, "14 Å": -0.01, "17 Å": 0.0}}}, "run_times": ["search of the defect's forms with the learned potential PET-MAD, 3 runs (254 to 256 atoms): 155 to 417 s each on 16 vCPUs (AMD EPYC, Intel Xeon).", "relaxation with r²SCAN, 20 runs (254 to 256 atoms): 154 to 1,315 s each on 16 vCPUs (AMD EPYC, Intel Xeon).", "single point with r²SCAN, 8 runs (254 to 256 atoms): 266 to 1,322 s each on 32 vCPUs (AMD EPYC).", "relaxations with a learned potential, and not DFT, 3 runs (254 to 256 atoms): 9 to 14 s each on one shared H100.", "single point with HSE06 (255 atoms): 253 s on one H100.", "single point with HSE06, 3 runs (254 to 256 atoms): 237 to 344 s each on one H200.", "single point with LAK, 4 runs (254 to 256 atoms): 1,455 to 2,027 s each on 32 vCPUs (AMD EPYC, Intel Xeon).", "single point with PBEsol, 4 runs (254 to 256 atoms): 432 to 659 s each on 32 vCPUs (AMD EPYC).", "survey of an interstitial's places with the learned potential PET-MAD, 2 runs (256 atoms): 97 to 114 s each on 16 vCPUs (Intel Xeon)."]}